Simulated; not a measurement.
{"formula": "ZnTe", "space_group": "F-43m", "property": "an insulator's quasiparticle gap, as photoemission measures it", "method": {"name": "G₀W₀, starting from the crystal as relaxed in r²SCAN+rVV10", "program": "dft", "settings": {"start": "HSE06"}, "as_run": ["G₀W₀ from HSE06, by the DFT code, on the structure that r²SCAN+rVV10 relaxed in the DFT code, with the screening's full dependence on frequency and without spin–orbit coupling or phonons."], "by_quantity": ["band gap, least direct gap: G₀W₀ from HSE06"], "in_general": "One step of many-body perturbation theory corrects a starting functional's band edges for screened exchange and correlation. Excitons, phonons and spin–orbit coupling, which usually lower absorption edges, are left out. Started from r²SCAN it averaged 0.1 eV above 24 simple solids' measured gaps, and started from HSE06 0.3, scattering by 0.2. From r²SCAN, shallow filled d levels left gaps too narrow, by 1.4 eV in CuCl and 0.5 in ZnO, probably partly because our basis is incomplete. The DFT code calculates the quasiparticle levels. Our own scripts extrapolate them in plane waves and k-points, interpolate the corrections onto the crystal's denser bands, and for heavy atoms may estimate spin–orbit coupling from its effect in r²SCAN."}, "notes": ["G₀W₀ from HSE06, by the DFT code, on the structure that r²SCAN+rVV10 relaxed in the DFT code, with the screening's full dependence on frequency and without spin–orbit coupling or phonons."], "structure": {"cell": {"a": 6.082}, "sites": [["Zn", "4a", 0, 0, 0], ["Te", "4c", 0.25, 0.25, 0.25]], "relaxed_in": "r²SCAN+rVV10", "starting_structure": "a measured one from the Crystallography Open Database"}, "values": {"band_gap_by_G₀W₀_from_HSE06_in_eV": 2.82, "least_direct_gap_by_G₀W₀_from_HSE06_in_eV": 2.82, "excess_of_the_least_direct_gap_over_the_band_gap_by_G₀W₀_from_HSE06_in_eV": 0}, "notes_on_the_results": {"notes": ["Band gap by G₀W₀: 2.82 eV, direct, at Γ.", "In HSE06, G₀W₀'s two edge states lie 2.32 eV apart. With bare exact exchange in place of HSE06's exchange and correlation they would lie 7.9 eV apart, so screening takes back 5.1 eV. The quasiparticles' weights Z are 0.80 at the top and 0.81 at the bottom.", "Convergence: 128 k-points, with the screening and the empty bands cut off at 100 eV, give an unconverged 2.78 eV. Extrapolating the mesh, from 64 and 128 points, changes that by +0.03 eV. Extrapolating the basis, by runs with harder PAW files and cutoffs of up to 600 eV on a coarser mesh, from r²SCAN, changes it by +0.01 eV. The numerical error is about ±0.07 eV, mostly from the basis.", "Spin–orbit coupling narrows r²SCAN's gap by 0.27 eV."], "on_the_method": {"caveats": ["The numerical error is about ±0.07 eV, mostly from the basis."], "uncertainty_of_the_calculation": {"band gap": "0.07 eV"}}}, "run_times": {"this_calculation": ["G₀W₀@HSE06 quasiparticle energies with their ground state, 2 runs (2 atoms, 142 bands, 100 eV screening cutoff): 45 s (128 k-points) and 77 s (4×4×4 k-mesh) on 4 vCPUs (Intel Xeon).", "G₀W₀@r²SCAN quasiparticle energies with their ground state, 4 runs (2 atoms, 2×2×2 k-mesh): from 2 s (142 bands, 100 eV screening cutoff) to 3.7 min (1,895 bands, 600 eV screening cutoff) on 4 vCPUs (Intel Xeon), summing to 5.3 min.", "r²SCAN single point, 2 runs (2 atoms): 2 s (6×6×6 k-mesh) and 2 s (9×9×9 k-mesh) on 4 vCPUs (Intel Xeon).", "r²SCAN single point with band energies, 3 runs (2 atoms, 6×6×6 k-mesh): from 2 s (bands at 45 k-points) to 2 s (bands at 1 k-point) on 4 vCPUs (Intel Xeon), summing to 6 s.", "r²SCAN+SOC single point with band energies (2 atoms, 6×6×6 k-mesh, with a search for the band edges over many further k-points): 9 s on 4 vCPUs (Intel Xeon).", "Together these used 31 vCPU-minutes."]}}